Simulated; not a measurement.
{"formula": "LaVO4", "space_group": "P2_1/c", "property": "the electronic and static permittivities, Born charges and optical vibrations at Γ", "method": {"name": "the dielectric response, starting from the crystal as relaxed in revPBE", "program": "our DFT code", "run_in": "revPBE", "as_run": ["Our DFT code calculated the response to a field and the vibrations at Γ by perturbation theory in revPBE, for the relaxed crystal. The k-mesh may be coarse for the vibrations. It wasn't refined further, since a small error in their forces would change the static permittivity by under 4%."], "by_quantity": ["birefringence: revPBE, of the electrons alone, at long wavelengths; in size", "refractive index: revPBE, of the electrons alone, at long wavelengths"], "in_general": "Perturbation theory gives the electronic permittivity and, except in most magnets, the Born charges. Where it can't take the ground state's functional, another stands in. Harmonic vibrations give the ions' part. Against measurements, r²SCAN's electronic permittivity was typically 5% off (HSE06's 2%), at worst 31% high or 66% low, and the top frequency 3%. Across 120 crystals, r²SCAN's static permittivity was typically 4% off below 20, and 21% above. Our DFT code gives the electrons' response and force constants. A repeat uses VASP. Our own scripts take slopes where runs give only forces or Berry phases, impose symmetry and sum rules, find the modes, and apply Gonze and Lee's formulas."}, "notes": ["Our DFT code calculated the response to a field and the vibrations at Γ by perturbation theory in revPBE, for the relaxed crystal. The k-mesh may be coarse for the vibrations. It wasn't refined further, since a small error in their forces would change the static permittivity by under 4%."], "values": {"electronic_permittivity": 4.38, "static_permittivity": 19.5, "refractive_index": 2.092, "birefringence": 0.168, "lowest_optical_vibration_at_Γ_in_cm⁻¹": 64, "highest_vibration_at_Γ_without_the_longitudinal_shift_in_cm⁻¹": 852, "highest_vibration_at_Γ_with_the_longitudinal_shift_in_cm⁻¹": 892}, "structure": {"cell": {"a": 6.809, "b": 7.396, "c": 8.548, "beta": 125.36}, "sites": [["La", "4e", 0.1844, 0.1531, 0.2814], ["V", "4e", 0.3116, 0.662, 0.1991], ["O", "4e", 0.1165, 0.6566, 0.6156], ["O", "4e", 0.1742, 0.0026, 0.7507], ["O", "4e", 0.3478, 0.5999, 0.0242], ["O", "4e", 0.3954, 0.2151, 0.118]], "relaxed_in": "revPBE", "starting_structure": "a measured one from the Crystallography Open Database"}, "notes_on_the_results": {"notes": ["Electronic permittivity ε∞, with the ions held: 4.24 along b, and from 4.09 to 4.80 in the plane of a and c, with a mean of 4.38. Well below the gap and above the vibrations, the mean gives a refractive index of 2.092, and the birefringence is 0.168.", "Born charges in e, as means over directions: La +4.65 (principal values +4.28, +4.52 and +5.16), V +3.62 (principal values +3.07, +3.35 and +4.45), O1 −2.12 (principal values −3.60, −1.66 and −1.09), O2 −2.14 (principal values −3.74, −1.87 and −0.82), O3 −2.00 (principal values −3.65, −1.43 and −0.92), O4 −2.01 (principal values −3.49, −1.80 and −0.75).", "Static permittivity, with the ions free and the cell held: 18.2 along b, and from 17.4 to 23.0 in the plane of a and c, with a mean of 19.5. Of the 15.1 that the ions add to the mean, 4.13 comes from the vibration at 147 cm⁻¹ (kinetic energy 44% La, 42% O and 14% V), 1.85 from that at 122 cm⁻¹ (45% La, 38% O and 16% V) and 1.63 from that at 131 cm⁻¹ (58% O, 23% La and 19% V). The lowest vibration that adds 0.1 or more is at 73 cm⁻¹ (81% La and 12% O), and adds 0.44. The polar vibrations' mean frequency, weighted by what each adds and taken over inverse squares, is 125 cm⁻¹.", "Optical vibrations at Γ, without the longitudinal shift, run from 64 to 852 cm⁻¹, and number 69. The lowest one's kinetic energy is 83% La and 11% O, and the highest one's 79% O and 21% V. With the field that a long polar wave brings, the highest frequency in any direction is 892 cm⁻¹, and that vibration's kinetic energy is 67% O and 33% V."]}, "run_times": {"this_calculation": ["Our DFT code, revPBE DFPT Γ-point phonons, permittivity and Born charges with their ground state (24 atoms, 30 k-points, 30-point k-mesh for the density and further k-points of its own for the field's response): 38 s on 16 vCPUs (AMD EPYC)."]}}